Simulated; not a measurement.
{"series": "on β-Si₃N₄(0001) with 6.0 NH₂ and 6.0 NH per nm²: first SiMeL₃ binds at N–H and loses L as HL; and in this step NH₃ replaces the grafted group's L with NH₂, releasing HL", "what_changes": "the ligand L", "about": "These values are gathered from the members' own records, and the series may have further members that aren't given here. A pair of members is compared in the methods that have both. The methods disagree on it if two put it in opposite orders, each by more than any stated margin, and it's otherwise too close to tell if one is within that margin. Signs are counted likewise. A percentage is null where the mean size is within the margin. Agreement between methods doesn't show that they're right.", "quantities": [{"quantity": "the barrier from the lowest earlier minimum on the surface to the saddle, in eV", "methods_and_checks": ["Plane-wave PAW DFT on slabs in VASP 6.6.1, with no zero-point terms. A learned potential proposed the structures, r²SCAN+rVV10 converged them, and any other method is a single point on those. This sort of step missed our check against measurements. Against 4 measured apparent activation energies, of silanes with silica's OH and of water with Al–CH₃, with zero-point terms added, r²SCAN+rVV10 was off by 0.27 eV on average (31% of their mean size), and too low in 2. On the same structures the error was 0.26 eV (30%) in HSE06-D3(BJ), 0.28 eV (33%) in rev-vdW-DF2, 0.48 eV (56%) in RPBE. Of 5 differences over 0.3 eV between those cases, r²SCAN+rVV10 had the right sign in 3, and was off by 0.45 eV (55%) on average. One reference was measured in supercritical CO₂, and one is our slope through two measured rates. No barrier of a metal precursor, or on a nitride, was checked. As a rough test of energies, one molecule's ligand exchanges in r²SCAN+rVV10 released this share of a whole cycle's measured heat, which includes the film's condensation: 72% for Al₂O₃. These checks, and any counts of repeated searches, are from calculations in our DFT code, another code. On our DFT code's structures for 81 cases, VASP's barriers and energies differed from that code's by a mean 0.016 eV in r²SCAN+rVV10 (1.4% of their mean size), by 0.009 eV or less in HSE06-D3(BJ) and RPBE (under 1%), and by 0.031 eV in rev-vdW-DF2 (3%). In the 38 quickest of 64 cases that were repeated whole, r²SCAN+rVV10's values differed by a median 0.013 eV (1%). But three of those searches ended with another path or site, and had values up to fourfold, or 1.5 eV, apart. RPBE has no dispersion term, so can put a state that dispersion binds, as it does a large adsorbed molecule, far too high. The methods' agreement is therefore also counted without it. A value “on a cluster” is a hybrid's on the slab, corrected to the named method on a cluster that is cut from it, and so isn't independent of that hybrid's."], "members": [{"member": "Cl", "r²SCAN+rVV10": 0.58, "CCSD(T) on a cluster": 0.79, "HSE06-D3(BJ)": 0.62, "rev-vdW-DF2": 0.51, "RPBE": 0.76, "ωB97M-V on a cluster": 0.73}, {"member": "H", "r²SCAN+rVV10": 1.57, "CCSD(T) on a cluster": 1.75, "HSE06-D3(BJ)": 1.61, "rev-vdW-DF2": 1.5, "RPBE": 1.65, "ωB97M-V on a cluster": 1.69}, {"member": "NMe₂", "r²SCAN+rVV10": 1.67, "CCSD(T) on a cluster": 1.8, "HSE06-D3(BJ)": 1.72, "rev-vdW-DF2": 1.61, "RPBE": 1.74, "ωB97M-V on a cluster": 1.81}], "agreement": {"margin": 0.03, "all methods but CCSD(T) on a cluster and RPBE and ωB97M-V on a cluster": {"on_each_member's_sign": {"agree": 3, "disagree": 0}, "on_each_pair's_order": {"agree": 3, "disagree": 0}}, "all methods": {"on_each_member's_sign": {"agree": 3, "disagree": 0}, "on_each_pair's_order": {"agree": 3, "disagree": 0}}, "HSE06-D3(BJ) against r²SCAN+rVV10": {"on_each_member's_sign": {"agree": 3, "disagree": 0}, "on_each_pair's_order": {"agree": 3, "disagree": 0}, "mean_difference": 0.0433, "mean_absolute_difference_as_percent_of_the_mean_size": 3.4, "mean_absolute_difference_in_changes_between_members_as_percent_of_their_mean_size": 0.9}, "rev-vdW-DF2 against r²SCAN+rVV10": {"on_each_member's_sign": {"agree": 3, "disagree": 0}, "on_each_pair's_order": {"agree": 3, "disagree": 0}, "mean_difference": -0.0667, "mean_absolute_difference_as_percent_of_the_mean_size": 5.2, "mean_absolute_difference_in_changes_between_members_as_percent_of_their_mean_size": 0.9}, "CCSD(T) on a cluster against r²SCAN+rVV10": {"on_each_member's_sign": {"agree": 3, "disagree": 0}, "on_each_pair's_order": {"agree": 3, "disagree": 0}, "mean_difference": 0.173, "mean_absolute_difference_as_percent_of_the_mean_size": 13.6, "mean_absolute_difference_in_changes_between_members_as_percent_of_their_mean_size": 7.3}, "RPBE against r²SCAN+rVV10": {"on_each_member's_sign": {"agree": 3, "disagree": 0}, "on_each_pair's_order": {"agree": 3, "disagree": 0}, "mean_difference": 0.11, "mean_absolute_difference_as_percent_of_the_mean_size": 8.6, "mean_absolute_difference_in_changes_between_members_as_percent_of_their_mean_size": 10.1}, "ωB97M-V on a cluster against r²SCAN+rVV10": {"on_each_member's_sign": {"agree": 3, "disagree": 0}, "on_each_pair's_order": {"agree": 3, "disagree": 0}, "mean_difference": 0.137, "mean_absolute_difference_as_percent_of_the_mean_size": 10.7, "mean_absolute_difference_in_changes_between_members_as_percent_of_their_mean_size": 2.8}}}, {"quantity": "the largest rise on the whole way from the reactants to the products, any desorption included, in eV", "methods_and_checks": ["Plane-wave PAW DFT on slabs in VASP 6.6.1, with no zero-point terms. A learned potential proposed the structures, r²SCAN+rVV10 converged them, and any other method is a single point on those. This sort of step missed our check against measurements. Against 4 measured apparent activation energies, of silanes with silica's OH and of water with Al–CH₃, with zero-point terms added, r²SCAN+rVV10 was off by 0.27 eV on average (31% of their mean size), and too low in 2. On the same structures the error was 0.26 eV (30%) in HSE06-D3(BJ), 0.28 eV (33%) in rev-vdW-DF2, 0.48 eV (56%) in RPBE. Of 5 differences over 0.3 eV between those cases, r²SCAN+rVV10 had the right sign in 3, and was off by 0.45 eV (55%) on average. One reference was measured in supercritical CO₂, and one is our slope through two measured rates. No barrier of a metal precursor, or on a nitride, was checked. As a rough test of energies, one molecule's ligand exchanges in r²SCAN+rVV10 released this share of a whole cycle's measured heat, which includes the film's condensation: 72% for Al₂O₃. These checks, and any counts of repeated searches, are from calculations in our DFT code, another code. On our DFT code's structures for 81 cases, VASP's barriers and energies differed from that code's by a mean 0.016 eV in r²SCAN+rVV10 (1.4% of their mean size), by 0.009 eV or less in HSE06-D3(BJ) and RPBE (under 1%), and by 0.031 eV in rev-vdW-DF2 (3%). In the 38 quickest of 64 cases that were repeated whole, r²SCAN+rVV10's values differed by a median 0.013 eV (1%). But three of those searches ended with another path or site, and had values up to fourfold, or 1.5 eV, apart. RPBE has no dispersion term, so can put a state that dispersion binds, as it does a large adsorbed molecule, far too high. The methods' agreement is therefore also counted without it. A value “on a cluster” is a hybrid's on the slab, corrected to the named method on a cluster that is cut from it, and so isn't independent of that hybrid's."], "members": [{"member": "Cl", "r²SCAN+rVV10": 1.24, "CCSD(T) on a cluster": 1.07, "HSE06-D3(BJ)": 1.26, "rev-vdW-DF2": 1.16, "RPBE": 0.92, "ωB97M-V on a cluster": 1.14}, {"member": "H", "r²SCAN+rVV10": 1.57, "CCSD(T) on a cluster": 1.75, "HSE06-D3(BJ)": 1.61, "rev-vdW-DF2": 1.5, "RPBE": 1.75, "ωB97M-V on a cluster": 1.69}, {"member": "NMe₂", "r²SCAN+rVV10": 1.67, "CCSD(T) on a cluster": 1.8, "HSE06-D3(BJ)": 1.72, "rev-vdW-DF2": 1.61, "RPBE": 1.74, "ωB97M-V on a cluster": 1.81}], "agreement": {"margin": 0.03, "all methods but CCSD(T) on a cluster and RPBE and ωB97M-V on a cluster": {"on_each_member's_sign": {"agree": 3, "disagree": 0}, "on_each_pair's_order": {"agree": 3, "disagree": 0}}, "all methods": {"on_each_member's_sign": {"agree": 3, "disagree": 0}, "on_each_pair's_order": {"agree": 2, "disagree": 0, "too_close_to_tell": 1}}, "HSE06-D3(BJ) against r²SCAN+rVV10": {"on_each_member's_sign": {"agree": 3, "disagree": 0}, "on_each_pair's_order": {"agree": 3, "disagree": 0}, "mean_difference": 0.0367, "mean_absolute_difference_as_percent_of_the_mean_size": 2.5, "mean_absolute_difference_in_changes_between_members_as_percent_of_their_mean_size": 7.0}, "rev-vdW-DF2 against r²SCAN+rVV10": {"on_each_member's_sign": {"agree": 3, "disagree": 0}, "on_each_pair's_order": {"agree": 3, "disagree": 0}, "mean_difference": -0.07, "mean_absolute_difference_as_percent_of_the_mean_size": 4.7, "mean_absolute_difference_in_changes_between_members_as_percent_of_their_mean_size": 4.7}, "CCSD(T) on a cluster against r²SCAN+rVV10": {"on_each_member's_sign": {"agree": 3, "disagree": 0}, "on_each_pair's_order": {"agree": 3, "disagree": 0}, "mean_difference": 0.0467, "mean_absolute_difference_as_percent_of_the_mean_size": 10.7, "mean_absolute_difference_in_changes_between_members_as_percent_of_their_mean_size": 81.4}, "RPBE against r²SCAN+rVV10": {"on_each_member's_sign": {"agree": 3, "disagree": 0}, "on_each_pair's_order": {"agree": 2, "disagree": 0, "too_close_to_tell": 1}, "mean_difference": -0.0233, "mean_absolute_difference_as_percent_of_the_mean_size": 12.7, "mean_absolute_difference_in_changes_between_members_as_percent_of_their_mean_size": 116.3}, "ωB97M-V on a cluster against r²SCAN+rVV10": {"on_each_member's_sign": {"agree": 3, "disagree": 0}, "on_each_pair's_order": {"agree": 3, "disagree": 0}, "mean_difference": 0.0533, "mean_absolute_difference_as_percent_of_the_mean_size": 8.0, "mean_absolute_difference_in_changes_between_members_as_percent_of_their_mean_size": 55.8}}}, {"quantity": "the saddle's energy from the gas, in eV", "methods_and_checks": ["Plane-wave PAW DFT on slabs in VASP 6.6.1, with no zero-point terms. A learned potential proposed the structures, r²SCAN+rVV10 converged them, and any other method is a single point on those. This sort of step missed our check against measurements. Against 4 measured apparent activation energies, of silanes with silica's OH and of water with Al–CH₃, with zero-point terms added, r²SCAN+rVV10 was off by 0.27 eV on average (31% of their mean size), and too low in 2. On the same structures the error was 0.26 eV (30%) in HSE06-D3(BJ), 0.28 eV (33%) in rev-vdW-DF2, 0.48 eV (56%) in RPBE. Of 5 differences over 0.3 eV between those cases, r²SCAN+rVV10 had the right sign in 3, and was off by 0.45 eV (55%) on average. One reference was measured in supercritical CO₂, and one is our slope through two measured rates. No barrier of a metal precursor, or on a nitride, was checked. As a rough test of energies, one molecule's ligand exchanges in r²SCAN+rVV10 released this share of a whole cycle's measured heat, which includes the film's condensation: 72% for Al₂O₃. These checks, and any counts of repeated searches, are from calculations in our DFT code, another code. On our DFT code's structures for 81 cases, VASP's barriers and energies differed from that code's by a mean 0.016 eV in r²SCAN+rVV10 (1.4% of their mean size), by 0.009 eV or less in HSE06-D3(BJ) and RPBE (under 1%), and by 0.031 eV in rev-vdW-DF2 (3%). In the 38 quickest of 64 cases that were repeated whole, r²SCAN+rVV10's values differed by a median 0.013 eV (1%). But three of those searches ended with another path or site, and had values up to fourfold, or 1.5 eV, apart. RPBE has no dispersion term, so can put a state that dispersion binds, as it does a large adsorbed molecule, far too high. The methods' agreement is therefore also counted without it. A value “on a cluster” is a hybrid's on the slab, corrected to the named method on a cluster that is cut from it, and so isn't independent of that hybrid's."], "members": [{"member": "Cl", "r²SCAN+rVV10": 0.26, "CCSD(T) on a cluster": 0.52, "HSE06-D3(BJ)": 0.33, "rev-vdW-DF2": 0.26, "RPBE": 0.92, "ωB97M-V on a cluster": 0.45}, {"member": "H", "r²SCAN+rVV10": 1.25, "CCSD(T) on a cluster": 1.46, "HSE06-D3(BJ)": 1.3, "rev-vdW-DF2": 1.24, "RPBE": 1.75, "ωB97M-V on a cluster": 1.39}, {"member": "NMe₂", "r²SCAN+rVV10": 1.23, "CCSD(T) on a cluster": 1.41, "HSE06-D3(BJ)": 1.33, "rev-vdW-DF2": 1.2, "RPBE": 1.72, "ωB97M-V on a cluster": 1.42}], "agreement": {"margin": 0.03, "all methods but CCSD(T) on a cluster and RPBE and ωB97M-V on a cluster": {"on_each_member's_sign": {"agree": 3, "disagree": 0}, "on_each_pair's_order": {"agree": 2, "disagree": 0, "too_close_to_tell": 1}}, "all methods": {"on_each_member's_sign": {"agree": 3, "disagree": 0}, "on_each_pair's_order": {"agree": 2, "disagree": 0, "too_close_to_tell": 1}}, "HSE06-D3(BJ) against r²SCAN+rVV10": {"on_each_member's_sign": {"agree": 3, "disagree": 0}, "on_each_pair's_order": {"agree": 2, "disagree": 0, "too_close_to_tell": 1}, "mean_difference": 0.0733, "mean_absolute_difference_as_percent_of_the_mean_size": 8.0, "mean_absolute_difference_in_changes_between_members_as_percent_of_their_mean_size": 5.1}, "rev-vdW-DF2 against r²SCAN+rVV10": {"on_each_member's_sign": {"agree": 3, "disagree": 0}, "on_each_pair's_order": {"agree": 2, "disagree": 0, "too_close_to_tell": 1}, "mean_difference": -0.0133, "mean_absolute_difference_as_percent_of_the_mean_size": 1.5, "mean_absolute_difference_in_changes_between_members_as_percent_of_their_mean_size": 3.0}, "CCSD(T) on a cluster against r²SCAN+rVV10": {"on_each_member's_sign": {"agree": 3, "disagree": 0}, "on_each_pair's_order": {"agree": 2, "disagree": 0, "too_close_to_tell": 1}, "mean_difference": 0.217, "mean_absolute_difference_as_percent_of_the_mean_size": 23.7, "mean_absolute_difference_in_changes_between_members_as_percent_of_their_mean_size": 8.1}, "RPBE against r²SCAN+rVV10": {"on_each_member's_sign": {"agree": 3, "disagree": 0}, "on_each_pair's_order": {"agree": 2, "disagree": 0, "too_close_to_tell": 1}, "mean_difference": 0.55, "mean_absolute_difference_as_percent_of_the_mean_size": 60.2, "mean_absolute_difference_in_changes_between_members_as_percent_of_their_mean_size": 17.2}, "ωB97M-V on a cluster against r²SCAN+rVV10": {"on_each_member's_sign": {"agree": 3, "disagree": 0}, "on_each_pair's_order": {"agree": 2, "disagree": 0, "too_close_to_tell": 1}, "mean_difference": 0.173, "mean_absolute_difference_as_percent_of_the_mean_size": 19.0, "mean_absolute_difference_in_changes_between_members_as_percent_of_their_mean_size": 5.1}}}, {"quantity": "the adsorption energy, in eV", "methods_and_checks": ["Plane-wave PAW DFT on slabs in VASP 6.6.1, with no zero-point terms. A learned potential proposed the structures, r²SCAN+rVV10 converged them, and any other method is a single point on those. This sort of step missed our check against measurements. Against 4 measured apparent activation energies, of silanes with silica's OH and of water with Al–CH₃, with zero-point terms added, r²SCAN+rVV10 was off by 0.27 eV on average (31% of their mean size), and too low in 2. On the same structures the error was 0.26 eV (30%) in HSE06-D3(BJ), 0.28 eV (33%) in rev-vdW-DF2, 0.48 eV (56%) in RPBE. Of 5 differences over 0.3 eV between those cases, r²SCAN+rVV10 had the right sign in 3, and was off by 0.45 eV (55%) on average. One reference was measured in supercritical CO₂, and one is our slope through two measured rates. No barrier of a metal precursor, or on a nitride, was checked. As a rough test of energies, one molecule's ligand exchanges in r²SCAN+rVV10 released this share of a whole cycle's measured heat, which includes the film's condensation: 72% for Al₂O₃. These checks, and any counts of repeated searches, are from calculations in our DFT code, another code. On our DFT code's structures for 81 cases, VASP's barriers and energies differed from that code's by a mean 0.016 eV in r²SCAN+rVV10 (1.4% of their mean size), by 0.009 eV or less in HSE06-D3(BJ) and RPBE (under 1%), and by 0.031 eV in rev-vdW-DF2 (3%). In the 38 quickest of 64 cases that were repeated whole, r²SCAN+rVV10's values differed by a median 0.013 eV (1%). But three of those searches ended with another path or site, and had values up to fourfold, or 1.5 eV, apart. RPBE has no dispersion term, so can put a state that dispersion binds, as it does a large adsorbed molecule, far too high. The methods' agreement is therefore also counted without it. A value “on a cluster” is a hybrid's on the slab, corrected to the named method on a cluster that is cut from it, and so isn't independent of that hybrid's."], "members": [{"member": "Cl", "r²SCAN+rVV10": -0.32, "CCSD(T) on a cluster": -0.27, "HSE06-D3(BJ)": -0.29, "rev-vdW-DF2": -0.24, "RPBE": 0.16, "ωB97M-V on a cluster": -0.27}, {"member": "H", "r²SCAN+rVV10": -0.32, "CCSD(T) on a cluster": -0.29, "HSE06-D3(BJ)": -0.3, "rev-vdW-DF2": -0.26, "RPBE": 0.1, "ωB97M-V on a cluster": -0.29}, {"member": "NMe₂", "r²SCAN+rVV10": -0.44, "CCSD(T) on a cluster": -0.39, "HSE06-D3(BJ)": -0.39, "rev-vdW-DF2": -0.4, "RPBE": -0.03, "ωB97M-V on a cluster": -0.39}], "agreement": {"margin": 0.03, "all methods but CCSD(T) on a cluster and RPBE and ωB97M-V on a cluster": {"on_each_member's_sign": {"agree": 3, "disagree": 0}, "on_each_pair's_order": {"agree": 2, "disagree": 0, "too_close_to_tell": 1}}, "all methods": {"on_each_member's_sign": {"agree": 0, "disagree": 2, "too_close_to_tell": 1}, "on_each_pair's_order": {"agree": 2, "disagree": 0, "too_close_to_tell": 1}}, "HSE06-D3(BJ) against r²SCAN+rVV10": {"on_each_member's_sign": {"agree": 3, "disagree": 0}, "on_each_pair's_order": {"agree": 2, "disagree": 0, "too_close_to_tell": 1}, "mean_difference": 0.0333, "mean_absolute_difference_as_percent_of_the_mean_size": 9.3, "mean_absolute_difference_in_changes_between_members_as_percent_of_their_mean_size": 25.0}, "rev-vdW-DF2 against r²SCAN+rVV10": {"on_each_member's_sign": {"agree": 3, "disagree": 0}, "on_each_pair's_order": {"agree": 2, "disagree": 0, "too_close_to_tell": 1}, "mean_difference": 0.06, "mean_absolute_difference_as_percent_of_the_mean_size": 16.7, "mean_absolute_difference_in_changes_between_members_as_percent_of_their_mean_size": 33.3}, "CCSD(T) on a cluster against r²SCAN+rVV10": {"on_each_member's_sign": {"agree": 3, "disagree": 0}, "on_each_pair's_order": {"agree": 2, "disagree": 0, "too_close_to_tell": 1}, "mean_difference": 0.0433, "mean_absolute_difference_as_percent_of_the_mean_size": 12.0, "mean_absolute_difference_in_changes_between_members_as_percent_of_their_mean_size": 16.7}, "RPBE against r²SCAN+rVV10": {"on_each_member's_sign": {"agree": 0, "disagree": 2, "too_close_to_tell": 1}, "on_each_pair's_order": {"agree": 2, "disagree": 0, "too_close_to_tell": 1}, "mean_difference": 0.437, "mean_absolute_difference_as_percent_of_the_mean_size": 121.3, "mean_absolute_difference_in_changes_between_members_as_percent_of_their_mean_size": 58.3}, "ωB97M-V on a cluster against r²SCAN+rVV10": {"on_each_member's_sign": {"agree": 3, "disagree": 0}, "on_each_pair's_order": {"agree": 2, "disagree": 0, "too_close_to_tell": 1}, "mean_difference": 0.0433, "mean_absolute_difference_as_percent_of_the_mean_size": 12.0, "mean_absolute_difference_in_changes_between_members_as_percent_of_their_mean_size": 16.7}}}, {"quantity": "the reaction energy, in eV", "methods_and_checks": ["Plane-wave PAW DFT on slabs in VASP 6.6.1, with no zero-point terms. A learned potential proposed the structures, r²SCAN+rVV10 converged them, and any other method is a single point on those. This sort of step missed our check against measurements. Against 4 measured apparent activation energies, of silanes with silica's OH and of water with Al–CH₃, with zero-point terms added, r²SCAN+rVV10 was off by 0.27 eV on average (31% of their mean size), and too low in 2. On the same structures the error was 0.26 eV (30%) in HSE06-D3(BJ), 0.28 eV (33%) in rev-vdW-DF2, 0.48 eV (56%) in RPBE. Of 5 differences over 0.3 eV between those cases, r²SCAN+rVV10 had the right sign in 3, and was off by 0.45 eV (55%) on average. One reference was measured in supercritical CO₂, and one is our slope through two measured rates. No barrier of a metal precursor, or on a nitride, was checked. As a rough test of energies, one molecule's ligand exchanges in r²SCAN+rVV10 released this share of a whole cycle's measured heat, which includes the film's condensation: 72% for Al₂O₃. These checks, and any counts of repeated searches, are from calculations in our DFT code, another code. On our DFT code's structures for 81 cases, VASP's barriers and energies differed from that code's by a mean 0.016 eV in r²SCAN+rVV10 (1.4% of their mean size), by 0.009 eV or less in HSE06-D3(BJ) and RPBE (under 1%), and by 0.031 eV in rev-vdW-DF2 (3%). In the 38 quickest of 64 cases that were repeated whole, r²SCAN+rVV10's values differed by a median 0.013 eV (1%). But three of those searches ended with another path or site, and had values up to fourfold, or 1.5 eV, apart. RPBE has no dispersion term, so can put a state that dispersion binds, as it does a large adsorbed molecule, far too high. The methods' agreement is therefore also counted without it. A value “on a cluster” is a hybrid's on the slab, corrected to the named method on a cluster that is cut from it, and so isn't independent of that hybrid's."], "members": [{"member": "Cl", "r²SCAN+rVV10": 0.47, "CCSD(T) on a cluster": 0.44, "HSE06-D3(BJ)": 0.5, "rev-vdW-DF2": 0.47, "RPBE": 0.48, "ωB97M-V on a cluster": 0.46}, {"member": "H", "r²SCAN+rVV10": -0.55, "HSE06-D3(BJ)": -0.46, "rev-vdW-DF2": -0.52, "RPBE": -0.25}, {"member": "NMe₂", "r²SCAN+rVV10": 0.04, "CCSD(T) on a cluster": 0.03, "HSE06-D3(BJ)": 0.02, "rev-vdW-DF2": 0.03, "RPBE": -0.44, "ωB97M-V on a cluster": 0.03}], "agreement": {"margin": 0.03, "all methods but CCSD(T) on a cluster and RPBE and ωB97M-V on a cluster": {"on_each_member's_sign": {"agree": 2, "disagree": 0, "too_close_to_tell": 1}, "on_each_pair's_order": {"agree": 3, "disagree": 0}}, "all methods": {"on_each_member's_sign": {"agree": 2, "disagree": 1}, "on_each_pair's_order": {"agree": 2, "disagree": 1}}, "HSE06-D3(BJ) against r²SCAN+rVV10": {"on_each_member's_sign": {"agree": 2, "disagree": 0, "too_close_to_tell": 1}, "on_each_pair's_order": {"agree": 3, "disagree": 0}, "mean_difference": 0.0333, "mean_absolute_difference_as_percent_of_the_mean_size": 13.2, "mean_absolute_difference_in_changes_between_members_as_percent_of_their_mean_size": 10.8}, "rev-vdW-DF2 against r²SCAN+rVV10": {"on_each_member's_sign": {"agree": 2, "disagree": 0, "too_close_to_tell": 1}, "on_each_pair's_order": {"agree": 3, "disagree": 0}, "mean_difference": 0.00667, "mean_absolute_difference_as_percent_of_the_mean_size": 3.8, "mean_absolute_difference_in_changes_between_members_as_percent_of_their_mean_size": 3.9}, "RPBE against r²SCAN+rVV10": {"on_each_member's_sign": {"agree": 2, "disagree": 1}, "on_each_pair's_order": {"agree": 2, "disagree": 1}, "mean_difference": -0.0567, "mean_absolute_difference_as_percent_of_the_mean_size": 74.5, "mean_absolute_difference_in_changes_between_members_as_percent_of_their_mean_size": 76.5}, "CCSD(T) on a cluster against r²SCAN+rVV10": {"on_each_member's_sign": {"agree": 1, "disagree": 0, "too_close_to_tell": 1}, "on_each_pair's_order": {"agree": 1, "disagree": 0}, "mean_difference": -0.02, "mean_absolute_difference_as_percent_of_the_mean_size": 7.8, "mean_absolute_difference_in_changes_between_members_as_percent_of_their_mean_size": 4.7}, "ωB97M-V on a cluster against r²SCAN+rVV10": {"on_each_member's_sign": {"agree": 1, "disagree": 0, "too_close_to_tell": 1}, "on_each_pair's_order": {"agree": 1, "disagree": 0}, "mean_difference": -0.01, "mean_absolute_difference_as_percent_of_the_mean_size": 3.9, "mean_absolute_difference_in_changes_between_members_as_percent_of_their_mean_size": 0.0}}}]}